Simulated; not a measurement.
{"formula": "NdAu2In", "space_group": "Fm-3m", "property": "optical response and colour of a metal", "method": {"name": "r²SCAN", "program": "our DFT code", "known_error": "In our tests on 21 metals, its reflectance near 633 nm missed the measured one by 4 percentage points in the median, but by 19 to 28 in copper, TiN and AuAl₂, and in an earlier test by 38 in VN."}, "notes": ["The spectrum is that of independent particles, without local fields or spin–orbit coupling. The free electrons' damping isn't calculated, but taken as 0.1 eV. The transitions between bands are smeared by 0.1 eV, and their lifetimes, which would smooth peaks and dips, are left out.", "A reflectance is a flat surface's at normal incidence, and the colour is that of its mirror reflection in daylight. They and ε are means over polarisations. The film is free-standing and has that mean ε, and the sunlight is AM1.5G. The sphere is far smaller than the wavelength, and a value for a range is a mean over photon energy. The dip is the lowest clear local minimum from 390 to 750 nm, and its place is only rough.", "r²SCAN puts the filled d bands of Au too high, so any transitions from them begin too low, in a true metal by some tenths of an eV. The 4f electrons of Nd are held in the core, so every transition from or to them is missing.", "The lowest plasmon is taken as the first energy at which ε₁ rises through zero with an ε₂ under 2, or under 5 if that zero is sharp. The strongest peak of energy loss can lie far higher. Over 8 eV ε₁ often grazes zero, so the plasmon can be many eV wide, and another zero could have counted. Its energy hasn't been tested against measurement.", "The remaining notes are on the crystal's structure and ground state.", "Nd is calculated as trivalent, with its 4f electrons held in the core, so their moment and levels are left out. Its PAW file is pslibrary's, regenerated with an added f projector that was set by agreement with VASP.", "The ground state's values with spin–orbit coupling are our DFT code's without it, plus the changes that VASP finds in r²SCAN, since our DFT code can't add it with our PAW files that hold 4f electrons in the core."], "structure": {"cell": {"a": 7.089}, "sites": [["Nd", "4a", 0, 0, 0], ["Au", "8c", 0.25, 0.25, 0.25], ["In", "4b", 0.5, 0.5, 0.5]], "relaxed_in": "r²SCAN", "starting_structure": "a measured one from the Crystallography Open Database"}, "values": {"unscreened_plasma_energy_of_free_electrons_eV": 5.81, "lowest_plasmon_eV": 12.06, "interband_onset_eV": null, "reflectance_percent": {"450 nm": 42, "550 nm": 69, "633 nm": 77, "650 nm": 78}, "permittivity_at_633_nm": {"ε1": -15, "ε2": 11}, "dip_in_reflectance": {"wavelength_nm": 390, "reflectance_percent": 40}, "interband_ε2": {"0.5 eV": 52, "0.75 eV": 59, "1 eV": 46, "1.25 eV": 38, "1.5 eV": 31, "2 eV": 9.7, "3 eV": 8.2, "5 eV": 6.3}, "plasmonic_quality_−ε1/ε2_at_633_nm": 1.4, "colour_CIELAB": {"L*": 86, "a*": -1, "b*": 23, "C*": 23}, "sunlight_absorbed_by_an_opaque_piece_percent": 30, "daylight_through_a_10_nm_film_percent": 40, "absorption_of_a_small_sphere_in_water_um2_per_um3": {"400 to 700 nm": 27, "700 to 1350 nm": 3.1}, "mean_interband_ε2_from_800_to_2500_nm": 47}, "ground_state": {"method": "r²SCAN", "program": "our DFT code", "energy_above_hull_meV_per_atom": 2, "magnetic_order_without_4f_moments": "none"}, "notes_on_the_results": {"notes": ["The mean ε₁ first rises through zero at 3.20 eV, but with an ε₂ of 8.9 that is too damped to count as a plasmon. The lowest zero that is sharp, or has little loss, is the plasmon at 12.06 eV.", "Up to 8 eV, the mean ε₂ of the transitions between bands has local peaks of 62 at 0.7 eV, 9.8 at 3.3 eV and 9.6 at 4.4 eV. It is already over 1 at 0.3 eV, the lowest energy that is looked at, so no onset is given. A clear window, in which it stays under 1 just above the plasmon, is looked for only where the plasmon lies under 5 eV.", "Between 0.5 and 5 eV, a small sphere of it in water absorbs with its most prominent peak at 2.56 eV, where its cross-section for each volume is 43 μm² per μm³ and ε is −3.6 + 6.4i. By 5 eV that cross-section has risen further, to 78. The sphere's plasmon needs ε₁ near −3.5 and a small ε₂."]}, "run_times": {"this_property": ["Our DFT code, r²SCAN single point with independent-particle optics (4 atoms, 9×9×9 k-mesh, 31 empty bands): 1.9 min on 4 vCPUs (AMD EPYC)."]}}